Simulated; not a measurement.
{"formula": "RbPrNb2O7", "space_group": "Imma", "property": "band gap", "method": {"name": "HSE06, without phonons or spin–orbit coupling", "program": "our DFT code", "known_error": "In our tests on 25 oxides of early transition metals to which it gave 2 to 4 eV, HSE06 missed the measured gap, mostly an edge of absorption, by 0.4 eV on average, and was usually too wide."}, "notes": ["Real 4f levels can lie within the gap, and absorb light below it.", "Coordinates of k are in the reciprocal axes of the conventional cell.", "The remaining notes are on the crystal's structure and ground state.", "Pr is calculated as trivalent, with its 4f electrons held in the core, so their moment and levels are left out. Its PAW file is pslibrary's, regenerated with an added f projector that was set by agreement with VASP.", "Pr's filled 4f level can really lie above the anions' bands, and narrow the gap greatly. Pr₂O₃'s measured optical gap is 3.9 eV (quoted by Boust et al., arXiv:2110.00400), while in our test HSE06 gave 5.3 with Pr's 4f shell frozen."], "values": {"band_gap_eV": 3.44, "gap_type": "direct", "valence_top_at": "zone-boundary point k = (0, 1, 0)", "conduction_bottom_at": "zone-boundary point k = (0, 1, 0)", "least_direct_gap_eV": 3.44}, "structure": {"cell": {"a": 5.463, "b": 22.111, "c": 5.523}, "sites": [["Rb", "4a", 0, 0, 0], ["Pr", "4e", 0, 0.25, 0.0108], ["Nb", "8h", 0, 0.1475, 0.5045], ["O", "4e", 0, 0.25, 0.4362], ["O", "8g", 0.25, 0.1556, 0.25], ["O", "8g", 0.25, 0.6766, 0.25], ["O", "8h", 0, 0.0685, 0.5545]], "relaxed_in": "r²SCAN", "starting_structure": "a calculated one from the Materials Project"}, "ground_state": {"method": "r²SCAN", "program": "our DFT code", "energy_above_hull_meV_per_atom": 25, "band_gap_eV": 2.43, "magnetic_order_without_4f_moments": "none"}, "notes_on_the_results": {"notes": ["The valence bands are as high at a point near k = (0.26, 0.5, 0.5), to within 0.01 eV.", "The conduction bands are as low at Γ, to within 0.01 eV."]}, "run_times": {"this_property": ["Our DFT code, HSE06 single point with band energies (22 atoms, 25 k-points, bands at 7 k-points): 3.2 min on 16 vCPUs (AMD EPYC)."]}}